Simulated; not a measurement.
{"formula": "BiMg2InO6", "space_group": "R3", "property": "second-order optical susceptibility", "method": {"name": "r²SCAN perturbation theory to third order, for the electrons at low frequency with the ions held", "program": "The DFT code, with our own scripts for the figures over directions", "known_error": "In our tests on 17 crystals with gaps over 1.5 eV in r²SCAN, a main entry was typically 15% from the one measured with infrared light and at worst 3 times it, in NaNO₂, and small entries were far rougher."}, "notes": ["The response has local fields but no excitons, and keeps r²SCAN's own gap, which is about 1.7 eV on its k-mesh, though a mesh can miss the band edges.", "d is half of χ⁽²⁾, in Voigt's notation with x along a and z along c. Symmetry, and Kleinman's at low frequency, gives the entries that aren't listed, and all change sign in the inverted crystal.", "A powder's d is Kurtz and Perry's root mean square over orientations, which ignores phase matching. The largest d is a size, without its sign.", "Where a cation has a lone pair, as Pb, Bi and Sn can, r²SCAN can greatly overstate the polar distortion, as it did in PbTiO₃ and Sn₂P₂S₆.", "The tests that give the known error had no compound of Bi.", "The values leave out spin–orbit coupling.", "The remaining notes are on the crystal's structure and ground state.", "The gap of an oxide of Zn, Cd, In or tetravalent Sn in r²SCAN is often half the real one."], "values": {"powder_d_pm_per_V": 8.9, "largest_d_with_pump_and_harmonic_polarised_alike_pm_per_V": 14.1, "light_polarised_for_that_d": "along c", "d_pm_per_V": {"d33": 14.1, "d11": 7.1, "d22": -5.28, "d31": 1.24}, "refractive_indices_for_light_polarised": {"across c": 2.135, "along c": 2.118}, "miller_ratio_pm_per_V": 0.201}, "structure": {"cell": {"a": 5.339, "c": 14.292}, "sites": [["Bi", "3a", 0, 0, 0], ["Mg", "3a", 0, 0, 0.2075], ["Mg", "3a", 0, 0, 0.7063], ["In", "3a", 0, 0, 0.4935], ["O", "9b", 0.0332, 0.3615, 0.2709], ["O", "9b", 0.0457, 0.6826, 0.7693]], "relaxed_in": "r²SCAN", "starting_structure": "a calculated one from the Alexandria database"}, "ground_state": {"method": "r²SCAN", "program": "dft", "energy_above_hull_meV_per_atom": 0, "magnetic_order": "none"}, "notes_on_the_results": {"notes": ["Miller's ratio is the powder's d over the cube of the mean linear susceptibility. The run bounds its own numerical error at 0.02 pm/V in an entry of d."]}, "run_times": {"this_property": ["r²SCAN DFPT Raman tensors and χ⁽²⁾ with their ground state (10 atoms, 5×5×5 k-mesh, further k-points of its own for the field's response): 2.5 min on 16 vCPUs (AMD EPYC)."]}}